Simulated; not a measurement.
{"step": "MoCp2Cl2* → Mo(cyclo[CCHCHCHCH])CpCl2* + H*", "covered_by": "H*, 20 in the cell, or 11.4 a nm²", "abbreviations": {"Cp": "cyclopentadienyl, C5H5"}, "face": "Mo(110)", "about": "Part of a network of reactions for the thermal atomic layer deposition of Mo on itself. The slab was cut from the crystal at rev-vdW-DF2's lattice (a = 3.149 Å), and is 6.7 Å thick, with its lowest 50% of atoms held. In rev-vdW-DF2's tests of this slab with Cl, CO and an adatom, a finer k-mesh than the energies' moved an energy of adsorption by up to 0.03 eV (1.5%), a wider cell (where the site was the same) by 0.02 eV (0.8%), and more held layers by 0.02 eV (0.9%), where the percentages are of those energies' mean size. ", "method": "Plane-wave PAW DFT in our DFT code. rev-vdW-DF2 made the structures and vibrations, from starts that learned potentials proposed, and r²SCAN+rVV10, optB88-vdW and RPBE are single points on those structures. optB88-vdW is close kin to rev-vdW-DF2, so their agreement shows little. RPBE has no dispersion, so it binds large fragments too weakly, to the slab and to each other. A star marks what is adsorbed. Energies are electronic, with no zero-point energy unless they say so. PET-MAD ran with D3 dispersion. The slab is Mo100, with its lowest 50 atoms held, in a cell of 1.75 nm² by 27.5 Å, with a dipole correction. Its k-mesh is 2×2 shifted for structures and 3×3 for energies, which are extrapolated from a Gaussian smearing of 0.2 eV. Each energy had a search for lower electronic states. rev-vdW-DF2's also tested for a magnet, and the other methods have spin only where it found one. In a bond or a structure the slab's atoms are marked (s) and the layer's (l), and z is from the slab's highest atom under the layer alone. Atoms count as bonded within 1.22 times the sum of their covalent radii plus 0.1 Å, and hollows of different stacking aren't told apart. Wavenumbers are with the slab held still, so by the reduced mass the stretch of a bond to one of its atoms is too low, by up to about half where that atom is much the lighter. The layer is held still too, so the stretch of a heavy atom's bond to one of its light atoms can be several times too low. The layer's copies are spectators, and whatever the equation names is added to them. Every structure has that same count, which stay whole on the slab but are arranged anew, and its energy is taken against the layer alone, as its own search arranged it, which needn't be the lowest way. What is added can squeeze the spectators into the rest of a small cell, which can cost more than on a wide face at this coverage. Only a metal atom that is added, bare or in a complex, may bond to spectators, and not if one of its ligands is their like. Any other bond to one counts as another species, and so as another step. Whether such a layer would form, or last at a process's temperature, isn't tested here. Each reactant and product is at its lowest found, in a cell of its own with the whole layer. But MoCp2Cl2* was sought by landing the free molecule, so a lower form may lie behind a barrier. A path may pass through such a form, and the values still count from the given one.", "the_layer_alone_in_rev-vdW-DF2": {"copies_by_their_bonds": {"H to 3 Mo": 20}}, "search": "The learned potential PET-MAD began 18 scans and 40 guesses with the bonds half made, tried tops in 64 further arrangements of the spectators, and refined the lowest. DFT tried 2 of its lowest paths, and a lower one may exist. Moves between sites, of the spectators too, are taken to be faster than the step.", "known_errors": ["Against 15 barriers of small molecules on Ru, Rh, Ir and NiAl, derived from measurements (three are those of functionals that match molecular beams, one of them RPBE), the mean absolute error was 0.41 eV (46% of the mean size) in rev-vdW-DF2, 0.50 (55%) in r²SCAN+rVV10, 0.35 (39%) in optB88-vdW and 0.16 (18%) in RPBE. On average rev-vdW-DF2 put the 7 from the gas 0.56 eV (77%) too low, the 5 splittings on the surface 0.29 eV (31%) too low and the 3 recombinations 0.28 eV (22%) too high. In rev-vdW-DF2, 29 differences between them of over 0.2 eV (0.87 on average) were 58% off, and 86% had the right sign. So rev-vdW-DF2 missed our pass mark (0.2 eV and 25%, with differences under 50% off and 85% right in sign). RPBE met it. Trends between faces are barely tested. No measured case had a halogen, a precursor or a large ligand, or was on Mo or a silicide.", "In all 26 whole reactions that were checked against tabulated enthalpies (of metal halides, carbonyls and RuO₄), all four methods put the way from the gaseous precursor to the film too far uphill, by a mean 1.6 to 1.9 eV a molecule (47% to 57% of the mean size). Their spread doesn't show this error, and how it's shared among the steps is unknown.", "That check is of clean faces. Among spectators only two values were checked, water's binding among O on Ru and CO's barrier to burning among O on Rh (with 0.44 of a layer, against the measured 0.5), and the mean absolute error was 0.18 eV (20% of the mean size) in rev-vdW-DF2, 0.33 (37%) in r²SCAN+rVV10, 0.18 (21%) in optB88-vdW and 0.27 (30%) in RPBE. These are too few for a pass.", "A lower arrangement may exist. A fragment that is no step's reactant has seldom had such a start.", "Of 161 random states and tops on covered faces, a search twice as long from another seed found one lower by over 0.1 eV for 29 (18%), by 1.12 eV at most, and only a higher one for 25. It found one for 1 of the 2 that had none.", "In 14 random cases with no spin in the narrower cells, VASP's r²SCAN+rVV10 gave the saddles' heights over their two ends within 0.008 eV of this program's on average (1.0% of their mean size), and 0.04 eV at worst."], "outcome": "The top is a saddle that was converged on DFT's forces, with a negative curvature along its mode. DFT relaxations from its two sides gave the structures before and after it. Those could stop at 0.05 eV/Å, so either may be a shelf and no true minimum.", "top_above_the_reactants_eV": {"covered": {"rev-vdW-DF2": 1.01, "r²SCAN+rVV10": 0.93, "optB88-vdW": 1.1, "RPBE": 1.43, "range": "0.50 eV, 45% of their mean size (0.17 eV without RPBE)"}, "clean": {"rev-vdW-DF2": 0.02, "r²SCAN+rVV10": 0.02, "optB88-vdW": 0.03, "RPBE": 0.03}}, "top_above_the_free_molecule_eV": {"covered": {"rev-vdW-DF2": -1.31, "r²SCAN+rVV10": -1.6, "optB88-vdW": -1.28, "RPBE": 0.81, "range": "2.41 eV, 193% of their mean size (0.32 eV without RPBE)", "signs": "differ, but only by RPBE's"}, "clean": {"rev-vdW-DF2": -3.26, "r²SCAN+rVV10": -3.59, "optB88-vdW": -3.06, "RPBE": -0.89}}, "rise_of_the_top_from_the_clean_face_eV": {"rev-vdW-DF2": 1.95, "r²SCAN+rVV10": 1.98, "optB88-vdW": 1.78, "RPBE": 1.7, "range": "0.28 eV, 15% of their mean size (0.20 eV without RPBE)", "signs": "agree"}, "rates": {"about": "By transition-state theory, at kT/h over the highest in free energy of the top and the two sides, with no tunnelling, diffusion or count of equivalent paths. Where two fragments meet, a constant is per site, and is to be multiplied by both coverages. The adsorbate's atoms vibrate harmonically on a rigid slab, with imaginary modes and those under 50 cm⁻¹ raised to that, which understates the entropy of what is loosely bound. They leave out the layer's own vibrations and the entropy of its arrangements. The products apart have no energy here, so no rise to them is counted.", "°C": [200, 300, 400], "forward": {"rev-vdW-DF2_zero_point_change_to_the_top_eV": -0.23, "rev-vdW-DF2_prefactor_over_the_top_at_300_°C_per_s": "3.3e+12", "log10_rate_constant_per_s": {"rev-vdW-DF2": [4.1, 5.7, 6.8], "r²SCAN+rVV10": [5.0, 6.4, 7.4], "optB88-vdW": [3.2, 4.9, 6.1], "RPBE": [-0.4, 2.0, 3.6], "range": [5.4, 4.4, 3.8], "range_without_RPBE": [1.8, 1.5, 1.3]}}, "from_the_gas": {"about": "Of an ideal gas that is trapped at every collision, and then either leaves or takes this step, on 15 sites a nm². It assumes a free way to where the path begins, which may be a ready hole in the layer, so the real chance may be orders of magnitude lower.", "collisions_per_site_and_s_at_10_Pa": [4700.0, 4300.0, 3900.0], "log10_chance_per_collision_if_the_way_in_is_free": {"rev-vdW-DF2": [0.0, 0.0, 0.0], "r²SCAN+rVV10": [0.0, 0.0, 0.0], "optB88-vdW": [0.0, 0.0, 0.0], "RPBE": [-11.6, -10.3, -9.4], "range": [11.6, 10.3, 9.4], "range_without_RPBE": [0.0, 0.0, 0.0]}}}, "in_rev-vdW-DF2": {"apart": {"MoCp2Cl2*": "Cl to 2 Mo (×2)", "H*": "H to 3 Mo"}, "along_the_path": {"before": {"eV_against_the_top_on_the_structures_mesh": -0.19, "parting_C6–H7_Å": 1.15, "bonded": "C to 1 Mo; H to 1 Mo; Cl to 3 Mo; Cl to 2 Mo"}, "top": {"eV_against_the_top_on_the_structures_mesh": 0.0, "parting_C6–H7_Å": 1.41, "bonded": "C to 1 Mo; H to 2 Mo; Cl to 3 Mo; Cl to 2 Mo"}, "after": {"eV_against_the_top_on_the_structures_mesh": -1.27, "parting_C6–H7_Å": 2.66, "bonded": "Mo to 1 Mo; C to 3 Mo; H to 3 Mo; C to 1 Mo; Cl to 3 Mo; Cl to 2 Mo"}}, "at_the_top": {"bonds_to_the_slab_Å": {"C6–Mo(s)": [2.3], "H7–Mo(s)": [1.86, 2.08], "Cl22–Mo(s)": [2.57, 2.68, 2.71], "Cl23–Mo(s)": [2.53, 2.79]}, "own_bonds_Å": {"Mo1–C4": 2.32, "C2–C4": 1.45, "Mo1–C6": 2.08, "C4–C6": 1.47, "Mo1–C8": 2.3, "C6–C8": 1.48, "C2–C10": 1.38, "C8–C10": 1.45, "Mo1–C12": 2.39, "Mo1–C14": 2.27, "C12–C14": 1.43, "Mo1–C16": 2.22, "C14–C16": 1.44, "Mo1–C18": 2.27, "C16–C18": 1.44, "Mo1–C20": 2.39, "C12–C20": 1.41, "C18–C20": 1.43, "Mo1–Cl22": 2.52, "Mo1–Cl23": 2.55}, "bader_charge_e": -1.09, "bader_charges_e": {"Mo1": 1.31, "C2": -0.03, "C4": -0.17, "C6": -0.47, "C8": -0.18, "C10": -0.03, "C12": -0.11, "C14": -0.14, "C16": -0.14, "C18": -0.14, "C20": -0.1, "Cl22": -0.61, "Cl23": -0.6}, "work_function_eV": {"the_layer_alone": 4.84, "with_it": 4.02}, "wavenumbers_cm-1": "912i 40 45 47 68 90 100 106 141 164 173 177 198 204 220 233 245 310 324 348 366 382 542 580 587 620 693 756 771 776 794 804 806 818 822 824 857 869 876 910 935 985 990 992 1006 1040 1054 1078 1102 1103 1226 1244 1248 1330 1333 1350 1403 1412 1423 1446 3018 3052 3105 3124 3128 3138 3147 3149 3159", "to_the_nearest_spectators_Å": ["H9–H(l) 2.28", "H9–H(l) 2.71", "C6–H(l) 2.74"], "structure_Å": "Mo1 0.00 0.00 3.60; C2 -0.75 2.95 3.99; H3 -1.36 3.59 4.63; C4 -1.26 1.89 3.15; H5 -2.32 1.74 2.92; C6 -0.18 1.53 2.21; H7 -0.74 0.82 1.13; C8 1.03 1.95 2.95; H9 2.05 1.84 2.56; C10 0.62 3.00 3.87; H11 1.30 3.67 4.38; C12 0.90 -1.63 5.10; H13 1.54 -2.44 4.75; C14 1.33 -0.30 5.42; H15 2.37 0.04 5.46; C16 0.16 0.46 5.77; H17 0.15 1.48 6.12; C18 -0.98 -0.40 5.61; H19 -2.02 -0.14 5.82; C20 -0.50 -1.69 5.22; H21 -1.12 -2.55 4.97; Cl22 1.64 -1.09 2.03; Cl23 -1.76 -1.27 2.27; Mo(s) -0.38 2.29 0.05; Mo(s) 0.52 -0.25 -0.13; Mo(s) 1.44 -2.82 -0.01; Mo(s) 3.24 -0.29 0.00; Mo(s) -1.31 -2.84 0.00; Mo(s) -2.24 -0.31 -0.03; H(l) 3.65 1.41 1.01; H(l) 2.75 3.99 1.06; H(l) 0.03 4.02 1.09"}}, "notes": ["MoCp2Cl2* is bound differently on the clean face (Mo to 1 Mo; C to 2 Mo (×2); C to 1 Mo (×3); H to 1 Mo; Cl to 2 Mo; Cl to 1 Mo), so the two faces' values are of unlike states.", "The two faces' tops are bound in unlike ways, so their difference includes a change of path."], "doubts": ["The barrier to getting through the layer from the gas has no estimate here, and may be what limits this step.", "Some of these results are doubtful; see the notes after them."], "notes_on_the_results": {"doubts": ["In rev-vdW-DF2 1 of 6 starts of MoCp2Cl2* didn't stay as they were. The lowest of those became MoH(cyclo[CCHCHCHCH])CpCl2*, 0.47 eV below the given state, which may be short-lived.", "In rev-vdW-DF2 1 of 5 starts of MoCp2Cl2* on the clean face didn't stay as they were. The lowest of those became Mo(cyclo[CCHCHCHCH])CpCl* + Cl* + H*, 3.15 eV below the given state, which may be short-lived.", "On PET-MAD 28 of 64 starts of MoCp2Cl2* on the clean face broke up, so it may split as it lands. Its state is only the lowest that stayed whole."]}, "run_times": ["a search for a fragment's layers with the learned potential PET-MAD (142 atoms): 2,122 s on 16 vCPUs (AMD EPYC).", "anneals by molecular dynamics, and relaxations with a learned potential, and not DFT (120 atoms): 104 s on one shared H100.", "relaxations with a learned potential, and not DFT (120 atoms): 1 s on one shared H100.", "rev-vdW-DF2 relaxation of a slab in our DFT code, 4 runs (120 atoms): 72 to 83 s each on 16 vCPUs (AMD EPYC).", "rev-vdW-DF2 single point on a slab in our DFT code, with a search for lower electronic states, 3 runs (120 atoms): 57 to 734 s each on 16 vCPUs (AMD EPYC).", "a search for a fragment's poses with the learned potential PET-MAD (123 atoms): 696 s on 16 vCPUs (AMD EPYC).", "a search for a step's saddles with the learned potential PET-MAD, 2 runs (123 to 143 atoms): 1,804 to 2,118 s each on 16 vCPUs (AMD EPYC).", "a search for a fragment's poses among spectators with the learned potential PET-MAD (143 atoms): 732 s on 16 vCPUs (Intel Xeon).", "rev-vdW-DF2 search for a saddle and its ends in our DFT code, with the learned potential PET-MAD choosing the steps (143 atoms): 11,154 s on 16 vCPUs (Intel Xeon).", "r²SCAN+rVV10 single point on a slab in our DFT code, with a search for lower electronic states, 2 runs (120 to 143 atoms): 262 to 357 s each on 16 vCPUs (AMD EPYC).", "optB88-vdW single point on a slab in our DFT code, with a search for lower electronic states, 2 runs (120 to 143 atoms): 132 to 139 s each on 16 vCPUs (AMD EPYC).", "RPBE single point on a slab in our DFT code, with a search for lower electronic states, 2 runs (120 to 143 atoms): 77 to 184 s each on 16 vCPUs (AMD EPYC, Intel Xeon).", "a run of our DFT code that needed more memory (143 atoms): 272 s on 16 vCPUs (AMD EPYC).", "rev-vdW-DF2 single point on a slab in our DFT code, with a search for lower electronic states (143 atoms): 413 s on 32 vCPUs (AMD EPYC).", "rev-vdW-DF2 force constants of an adsorbate by finite differences in our DFT code, 4 runs (143 atoms): 1,220 to 3,476 s each on 16 vCPUs (AMD EPYC, Intel Xeon)."]}